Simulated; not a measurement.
{"material": "amorphous Nb₇₆Ti₂₄ oxide", "family": "optical oxide films and glasses", "design": {"base": "Nb", "second": "Ti", "second_percent": 24, "third": null, "third_percent": 0, "fourth": null, "fourth_percent": 0}, "nominal_atomic_percent": {"Nb": 22.49, "O": 70.41, "Ti": 7.1}, "method": "One cell of this glass, which learned potentials quenched from the melt and DFT then relaxed. One cell's values scatter about the glass's. Springs kept the hot anions from pairing. So fast a quench leaves more disorder than a real glass has, and the composition may really crystallise or unmix. VASP then calculated the cells in r²SCAN+rVV10 at one k-point, without spin. A cell counts as relaxed if no force is over 0.15 eV/Å. A learned potential proposes how the ions follow a strain or a field, and directions in which it slides are pinned. That can leave one cell's modulus a fifth too high. The moduli are Voigt's averages, an upper bound. Neighbours are counted within 1.32 times the cation's usual distance to its three nearest anions, and their means are over the cations. The mean bond length averages each kind of bond's median. The formation energy is from the elements' crystals and molecules, whose runs had their own cutoff and k-meshes, with no correction. The electrons' responses are plain r²SCAN's. The spectrum is of independent electrons on a finer mesh, with the empty bands raised by HSE06's shift. Tauc's line is fitted where α is 30,000 to 200,000 per cm, and no gap is given where it ends well below the cells' lowest transitions. The index is at 633 nm, from ε∞ in a finite field, with that spectrum's dispersion.", "check_against_measurements": {"summary": "Against measurements on dense films and bulk glasses of oxides and oxynitrides, this method's mean error, and its root-mean-square error in a change, were: density 1% low and 5% (45 cases); Young's modulus 18% low and 21% (29 cases); index 1% high and 3% (34 cases); dielectric constant κ 3% low and 37% (76 cases); Tauc gap 13% low and 23% (31 cases, and 1 with no value). Over amorphous materials of all sorts, they were 1% high and 2% for 50 bond lengths, and 1% high and 13% for 53 coordination numbers. No formation energy or thermal conductivity was compared.", "properties": {"density": {"bar": "met", "least_change_taken_as_resolved": "12%"}, "Young's modulus": {"bar": "missed, with an error in a change of 21% (23% among films), against a bar of 11% and 64% for predicting no change", "least_change_taken_as_resolved": "26%"}, "refractive index": {"bar": "missed, with an error in a change of 4.1% among films, against a bar of 3.5% and 19% for predicting no change", "least_change_taken_as_resolved": "7%"}, "dielectric constant κ": {"bar": "missed, with an error in a change of 37% (45% among films), against a bar of 15% and 90% for predicting no change", "least_change_taken_as_resolved": "57%"}, "Tauc gap": {"bar": "missed, with an error in a change of 23%, against a bar of 9% and 39% for predicting no change", "least_change_taken_as_resolved": "26%"}, "mean bond length": {"bar": "missed, with an error in a change of 2.7% among films, against a bar of 2% and 22% for predicting no change", "least_change_taken_as_resolved": "4%"}, "mean coordination number": {"bar": "missed, with an error in a change of 13% (15% among films), against a bar of 10% and 69% for predicting no change", "least_change_taken_as_resolved": "17%"}}}, "atoms_in_the_cell": {"Nb": 22, "O": 69, "Ti": 7}, "density_g_per_cm3": 4.124, "youngs_modulus_gpa": 81.107, "mean_coordination": 5.448, "mean_bond_length_angstrom": 1.94, "formation_energy_ev_per_atom": -2.93, "static_dielectric_constant": 22.888, "refractive_index": 2.189, "tauc_gap_ev": 4.185, "bulk_modulus_gpa": 56.501, "shear_modulus_gpa": 32.166, "electronic_dielectric_constant": 4.534, "hse06_gap_between_levels_at_gamma_ev": 4.218, "failures": [], "structure_from_the_learned_potential": {"cubic_cell_side_angstrom": 11.206, "positions_angstrom": {"Nb": [[1.942, 9.143, 1.257], [2.812, 2.653, 10.298], [8.781, 6.619, 7.147], [5.5, 4.824, 10.785], [8.259, 10.741, 3.572], [3.945, 7.281, 5.076], [9.123, 7.261, 3.453], [5.698, 1.09, 11.037], [10.031, 11.025, 0.607], [2.845, 1.262, 4.911], [2.752, 7.212, 8.834], [3.936, 10.192, 9.595], [3.06, 4.109, 6.888], [10.019, 10.668, 6.104], [6.311, 3.931, 6.278], [7.099, 2.926, 2.658], [10.621, 9.214, 8.737], [2.372, 5.909, 1.06], [5.556, 7.452, 2.175], [10.939, 1.989, 3.476], [8.476, 2.662, 10.211], [10.18, 4.814, 1.612]], "O": [[5.29, 7.544, 6.412], [10.206, 0.245, 4.306], [1.57, 1.636, 9.278], [8.463, 4.079, 2.683], [7.032, 1.495, 9.737], [2.027, 6.526, 10.308], [1.473, 0.179, 5.991], [7.237, 7.284, 3.073], [3.727, 0.759, 10.45], [0.299, 3.116, 7.452], [4.89, 3.234, 7.211], [4.783, 6.134, 3.49], [2.946, 8.763, 5.939], [9.153, 3.075, 8.647], [0.571, 10.431, 1.202], [3.012, 10.01, 2.449], [0.575, 10.694, 8.3], [2.841, 6.114, 7.369], [4.307, 5.121, 5.603], [9.634, 1.061, 10.53], [3.543, 4.764, 0.139], [1.875, 2.737, 0.525], [4.886, 2.845, 10.639], [7.171, 2.132, 0.928], [5.072, 5.761, 9.239], [10.235, 1.115, 6.979], [6.174, 3.673, 4.364], [9.314, 6.482, 1.661], [6.908, 5.559, 7.116], [5.213, 0.564, 1.651], [4.622, 8.475, 3.791], [0.12, 3.79, 2.89], [7.795, 1.397, 3.557], [10.24, 1.387, 1.887], [7.742, 2.893, 6.506], [3.571, 7.356, 1.334], [5.988, 6.214, 0.761], [3.608, 2.871, 4.382], [0.549, 5.328, 0.801], [1.139, 7.601, 1.744], [9.507, 9.002, 3.32], [10.2, 9.493, 10.526], [7.162, 4.198, 10.323], [5.371, 3.789, 2.062], [10.114, 2.815, 4.97], [5.518, 9.144, 1.494], [9.552, 4.989, 6.825], [10.665, 6.089, 3.82], [7.462, 7.65, 8.316], [10.133, 7.373, 8.223], [8.528, 10.582, 1.566], [2.595, 2.153, 6.71], [3.31, 10.582, 7.945], [4.168, 0.123, 4.438], [2.172, 6.767, 4.535], [2.57, 4.923, 2.759], [1.612, 4.405, 5.568], [2.626, 9.313, 10.653], [0.024, 9.226, 6.208], [6.551, 10.222, 3.593], [8.327, 10.243, 5.446], [9.561, 3.761, 0.248], [1.418, 8.384, 8.3], [8.755, 7.282, 5.444], [1.501, 1.369, 3.583], [9.231, 9.971, 7.87], [5.71, 10.54, 10.157], [4.424, 8.243, 8.942], [2.782, 3.953, 8.742]], "Ti": [[5.856, 7.052, 8.036], [4.834, 10.404, 2.808], [9.819, 3.112, 6.774], [4.423, 4.322, 3.535], [1.8, 9.734, 6.845], [1.17, 5.341, 4.112], [0.95, 1.424, 7.617]]}}, "structure_relaxed_by_dft": {"cubic_cell_side_angstrom": 11.193, "positions_angstrom": {"Nb": [[1.929, 9.155, 1.262], [2.812, 2.666, 10.332], [8.779, 6.613, 7.115], [5.478, 4.824, 10.757], [8.276, 10.739, 3.583], [3.943, 7.236, 5.072], [9.098, 7.273, 3.422], [5.706, 1.091, 11.062], [10.004, 11.028, 0.613], [2.827, 1.244, 4.931], [2.763, 7.198, 8.78], [3.92, 10.208, 9.59], [3.059, 4.079, 6.88], [10.072, 10.658, 6.12], [6.313, 3.929, 6.266], [7.109, 2.935, 2.666], [10.589, 9.167, 8.741], [2.361, 5.9, 1.038], [5.525, 7.448, 2.162], [10.931, 1.987, 3.472], [8.475, 2.673, 10.215], [10.161, 4.846, 1.633]], "O": [[5.295, 7.533, 6.397], [10.212, 0.255, 4.308], [1.572, 1.633, 9.3], [8.477, 4.097, 2.705], [7.026, 1.488, 9.747], [2.08, 6.519, 10.28], [1.415, 0.169, 5.968], [7.222, 7.276, 3.052], [3.728, 0.774, 10.453], [0.315, 3.125, 7.449], [4.879, 3.23, 7.195], [4.789, 6.117, 3.484], [2.935, 8.691, 5.97], [9.159, 3.115, 8.655], [0.55, 10.426, 1.233], [3.025, 10.017, 2.433], [0.523, 10.674, 8.24], [2.823, 6.097, 7.307], [4.309, 5.119, 5.59], [9.648, 1.076, 10.508], [3.52, 4.714, 0.117], [1.868, 2.691, 0.57], [4.892, 2.838, 10.638], [7.193, 2.156, 0.931], [5.026, 5.771, 9.204], [10.202, 1.133, 6.995], [6.178, 3.691, 4.355], [9.289, 6.505, 1.612], [6.914, 5.561, 7.094], [5.237, 0.597, 1.709], [4.612, 8.465, 3.791], [0.138, 3.786, 2.877], [7.789, 1.417, 3.571], [10.206, 1.395, 1.889], [7.738, 2.892, 6.512], [3.568, 7.342, 1.349], [5.959, 6.214, 0.733], [3.633, 2.854, 4.441], [0.555, 5.316, 0.787], [1.144, 7.577, 1.71], [9.504, 9.012, 3.28], [10.184, 9.493, 10.523], [7.134, 4.2, 10.28], [5.354, 3.774, 2.063], [10.119, 2.819, 4.968], [5.513, 9.154, 1.512], [9.541, 4.988, 6.779], [10.628, 6.048, 3.729], [7.477, 7.636, 8.314], [10.14, 7.342, 8.205], [8.481, 10.608, 1.552], [2.58, 2.119, 6.722], [3.258, 10.6, 7.945], [4.158, 0.098, 4.486], [2.174, 6.736, 4.484], [2.588, 4.886, 2.733], [1.605, 4.367, 5.522], [2.624, 9.32, 10.655], [0.04, 9.168, 6.18], [6.566, 10.21, 3.623], [8.378, 10.221, 5.443], [9.533, 3.772, 0.275], [1.408, 8.385, 8.306], [8.757, 7.28, 5.409], [1.514, 1.386, 3.583], [9.218, 9.934, 7.849], [5.685, 10.52, 10.202], [4.408, 8.257, 8.911], [2.777, 3.942, 8.719]], "Ti": [[5.86, 7.065, 8.03], [4.839, 10.395, 2.852], [9.811, 3.107, 6.77], [4.393, 4.307, 3.527], [1.794, 9.708, 6.832], [1.16, 5.301, 4.079], [0.94, 1.424, 7.649]]}}, "run_times": ["melt and quench on the learned potential PET-MAD-S 1.6 (with VASP's single points, to correct its pressure), 6 runs (98 atoms): 7,742 to 8,270 s each on 4 vCPUs (Intel Xeon).", "r²SCAN+rVV10 relaxation in VASP, 6 runs (98 atoms): 530 to 6,236 s each on 16 vCPUs (AMD EPYC, Intel Xeon).", "r²SCAN response to a field in VASP, 4 runs (98 atoms): 1,900 to 4,990 s each on 16 vCPUs (AMD EPYC, Intel Xeon).", "r²SCAN response to a field in VASP (again, by damped steps, as the Born charges had missed their sum rule), 3 runs (98 atoms): 5,955 to 6,965 s each on 16 vCPUs (AMD EPYC).", "r²SCAN+rVV10 force constants in VASP, 4 runs (98 atoms): 701 to 1,407 s each on 16 vCPUs (AMD EPYC).", "r²SCAN+rVV10 elastic constants in VASP, 6 runs (98 atoms): 934 to 2,077 s each on 16 vCPUs (AMD EPYC, Intel Xeon).", "HSE06 levels in VASP, 4 runs (98 atoms): 229 to 352 s each on 16 vCPUs (AMD EPYC, Intel Xeon).", "r²SCAN optical spectrum in VASP, 4 runs (98 atoms): 582 to 1,031 s each on 16 vCPUs (AMD EPYC, Intel Xeon)."]}